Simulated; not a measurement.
{"series": "Loss of NH2 from Y(NH2)Z2 as a radical, in the gas", "what_changes": "the ligand Z, which stays", "about": "These values are gathered from the members' own records, and the series may have further members that aren't given here. A pair of members is compared in the methods that have both. The methods disagree on it if two put it in opposite orders, each by more than any stated margin, and it's otherwise too close to tell if one is within that margin. Signs are counted likewise. A percentage is null where the mean size is within the margin. Agreement between methods doesn't show that they're right.", "quantities": [{"quantity": "the reaction's enthalpy at 298 K, in kJ/mol", "methods_and_checks": ["Single points, in Gaussian bases, on PBE0-D3(BJ) structures, with shared vibrational and spin–orbit terms. CCSD(T) is in a triple-zeta basis, with MP2's correction to quadruple zeta. A member may never have been made. The check that follows covers only the members that are marked as within it. On 30 measured transition metals' bond enthalpies (nearly all to F, Cl or methyl, and none of them to Zr or Hf), ωB97M-V is off by a mean of 18 kJ/mol (4.8%), and passes the marks that were set beforehand."], "members": [{"member": "YCp2(NH2) (Z = Cp)", "note": "The DFT code warned of YCp2 in CCSD(T) (large singles), so that method's value is less sure.", "ωB97M-V": 427.5, "PBE0-D3(BJ)": 406.8, "r²SCAN-D4": 404.8, "ωB97M(2)": 417.9, "CCSD(T)": 421.3}, {"member": "YCl2(NH2) (Z = Cl)", "ωB97M-V": 428.6, "PBE0-D3(BJ)": 411.9, "r²SCAN-D4": 408.4, "ωB97M(2)": 418.8, "CCSD(T)": 422.1}, {"member": "Y(NH2)3 (Z = NH2, amido)", "ωB97M-V": 414.5, "PBE0-D3(BJ)": 391.8, "r²SCAN-D4": 388.9, "ωB97M(2)": 402.1, "CCSD(T)": 405.6}], "agreement": {"margin": 4.0, "all methods": {"on_each_member's_sign": {"agree": 3, "disagree": 0}, "on_each_pair's_order": {"agree": 2, "disagree": 0, "too_close_to_tell": 1}}, "PBE0-D3(BJ) against ωB97M-V": {"on_each_member's_sign": {"agree": 3, "disagree": 0}, "on_each_pair's_order": {"agree": 2, "disagree": 0, "too_close_to_tell": 1}, "mean_difference": -20.0, "mean_absolute_difference_as_percent_of_the_mean_size": 4.7, "mean_absolute_difference_in_changes_between_members_as_percent_of_their_mean_size": 42.6}, "r²SCAN-D4 against ωB97M-V": {"on_each_member's_sign": {"agree": 3, "disagree": 0}, "on_each_pair's_order": {"agree": 2, "disagree": 0, "too_close_to_tell": 1}, "mean_difference": -22.8, "mean_absolute_difference_as_percent_of_the_mean_size": 5.4, "mean_absolute_difference_in_changes_between_members_as_percent_of_their_mean_size": 38.3}, "ωB97M(2) against ωB97M-V": {"on_each_member's_sign": {"agree": 3, "disagree": 0}, "on_each_pair's_order": {"agree": 2, "disagree": 0, "too_close_to_tell": 1}, "mean_difference": -10.6, "mean_absolute_difference_as_percent_of_the_mean_size": 2.5, "mean_absolute_difference_in_changes_between_members_as_percent_of_their_mean_size": 19.9}, "CCSD(T) against ωB97M-V": {"on_each_member's_sign": {"agree": 3, "disagree": 0}, "on_each_pair's_order": {"agree": 2, "disagree": 0, "too_close_to_tell": 1}, "mean_difference": -7.2, "mean_absolute_difference_as_percent_of_the_mean_size": 1.7, "mean_absolute_difference_in_changes_between_members_as_percent_of_their_mean_size": 19.1}}}, {"quantity": "the length of the bond that breaks, in Å", "methods_and_checks": ["Relaxed in PBE0-D3(BJ), in the DFT code. On 33 measured gas-phase bond lengths, PBE0-D3(BJ) is off by a mean of 0.009 Å (0.5%), and passes the marks that were set beforehand."], "members": [{"member": "YCp2(NH2) (Z = Cp)", "PBE0-D3(BJ)": 2.149}, {"member": "YCl2(NH2) (Z = Cl)", "PBE0-D3(BJ)": 2.097}, {"member": "Y(NH2)3 (Z = NH2, amido)", "PBE0-D3(BJ)": 2.15}]}]}